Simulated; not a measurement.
{"formula": "Mn7SiO12", "space_group": "I4_1/acd", "property": "a calculation that gave no result", "of": "relaxed structure and ground state", "method": {"name": "vdW-DF3-opt2", "program": "VASP 6.6.1", "in_general": "The crystal is relaxed with density functional theory in VASP, a plane-wave PAW code, using vdW-DF3-opt2, a nonlocal van der Waals functional, with spin. DFT starts from a learned potential's guess (PET-MAD or PET-OMat) where that lies near the starting structure, and from the starting structure too where the guess goes far. A few collinear magnetic orders are tried wherever a moment survives, and the relaxation keeps the starting symmetry unless such an order lowers it. All this is at 0 K, for perfectly ordered crystals, without zero-point energy, spin–orbit coupling or a Hubbard U. VASP gives the energies, forces and stresses, and our own optimiser moves the atoms and the cell, with the stress corrected for the finite cutoff."}, "notes": ["Its times may leave out other runs that it had begun."], "structure": {"relaxed_in": null, "starting_structure": "a measured one from the Crystallography Open Database", "before_relaxation": {"space_group": "I4_1/acd", "origin_choice": 2, "cell": {"a": 9.427, "c": 18.695}, "sites": [["Mn", "8b", 0, 0.25, 0.125], ["Mn", "16c", 0, 0, 0], ["Mn", "16e", 0.0337, 0, 0.25], ["Mn", "16f", 0.2326, 0.4826, 0.125], ["Si", "8a", 0, 0.25, 0.375], ["O", "32g", 0.078, 0.134, 0.9254], ["O", "32g", 0.105, 0.1003, 0.6961], ["O", "32g", 0.1452, 0.0734, 0.0568]]}}, "notes_on_the_results": {"notes": ["It was stopped before it finished."]}, "run_times": {"this_calculation": ["The learned potential PET-OMat, first guess at the structure, which DFT may not use (80 atoms): 14 s on 4 vCPUs (AMD EPYC).", "VASP, vdW-DF3-opt2 single point, 18 runs (80 atoms, spin-polarised): from 17 min (9 k-points, light settings) to 87 min (4×4×4 k-mesh) on 32 vCPUs, summing to 11 h.", "The learned potential PET-OMat, finite-difference Hessian to precondition DFT's relaxation, 4 runs (80 atoms): 17 to 34 s each on 4 vCPUs (AMD EPYC), summing to 88 s.", "VASP, vdW-DF3-opt2 relaxation, 4 runs (80 atoms, spin-polarised): from 1.8 h (16 k-points, 4 steps) to 2.7 h (16 k-points, 5 steps) on 32 vCPUs, summing to 9.6 h.", "VASP, vdW-DF3-opt2 single point with band energies, unfinished (80 atoms, 32 k-points, spin-polarised): 10 h on 32 vCPUs (AMD EPYC).", "Together these used 969 vCPU-hours."]}}